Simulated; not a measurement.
{"formula": "YCuSnTe2Se", "space_group": "Cmcm", "property": "spin–orbit splittings at the band edges", "method": {"name": "r²SCAN with spin–orbit coupling", "program": "dft", "known_error": "In our tests on 11 semiconductors with no atom heavier than tellurium, r²SCAN's split-off energies were typically 5% under the measured ones (in Carrier and Wei, arXiv:cond-mat/0403409), while its gaps are usually too narrow, and its spin splittings have had only one test against measurement (Sakano et al., arXiv:1205.3005)."}, "notes": ["The bands, and so the gap, were made self-consistent with spin–orbit coupling, with no atom moved.", "The crystal has an inversion, which with time reversal keeps every level twofold, so no band's spins are split.", "Coordinates of k are in the reciprocal axes of the conventional cell.", "The remaining notes are on the crystal's structure and ground state.", "r²SCAN+rVV10 puts Cu's and Ag's filled d levels too high, so such a compound's gap is typically 0.6 to 1.1 eV too narrow, and can close.", "With spin–orbit coupling a gap in r²SCAN+rVV10 is usually too narrow, so it needn't be nearer the real one than the gap without."], "structure": {"cell": {"a": 4.182, "b": 14.206, "c": 10.54}, "sites": [["Y", "4a", 0, 0, 0], ["Cu", "4c", 0, 0.4765, 0.25], ["Sn", "4c", 0, 0.7398, 0.25], ["Te", "8f", 0, 0.3514, 0.067], ["Se", "4c", 0, 0.0752, 0.25]], "relaxed_in": "r²SCAN+rVV10", "starting_structure": "a calculated one from the Open Quantum Materials Database"}, "values": {"r²SCAN_gap_without_the_coupling_eV": 1.07, "r²SCAN_gap_with_the_coupling_eV": 0.92, "valence_top_at": "Γ", "conduction_bottom_at": "zone-boundary point k = (0.5, 0.5, 0)", "valence_spin_splitting_meV": 0, "valence_spin_splitting_coefficient_α_eV_Å": 0, "conduction_spin_splitting_meV": 0, "conduction_spin_splitting_coefficient_α_eV_Å": 0}, "ground_state": {"method": "r²SCAN+rVV10", "program": "dft", "energy_above_hull_meV_per_atom": 91, "magnetic_order": "none"}, "notes_on_the_results": {"notes": ["Without the coupling, the valence edge at Γ has three levels within 241 meV. With it, the second pair of levels there lies 212 meV lower than the first, and the third 433 meV lower. The closest fit to one threefold level has a split-off energy of 281 meV. That doesn't count as a value, since without the coupling another level lies 422 meV lower, and the coupling here may be strong enough to mingle the two.", "Without the coupling, the conduction edge isn't a threefold level that lies clear of the other bands, so it gets no split-off energy."]}, "run_times": {"this_property": ["r²SCAN single point, 2 runs (12 atoms): 11 s (48 k-points) and 19 s (144 k-points) on 4 vCPUs (AMD EPYC).", "r²SCAN single point with band energies, 3 runs (12 atoms, 48 k-points): from 15 s (bands at 15 k-points) to 24 s (bands at 52 k-points) on 4 vCPUs (AMD EPYC), summing to 57 s.", "r²SCAN+SOC single point with band energies (12 atoms, 48 k-points, with a search for the band edges over many further k-points): 21 s on 16 vCPUs (AMD EPYC).", "Together these used 11 vCPU-minutes."]}}